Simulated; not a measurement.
{"formula": "SrNb6O16", "space_group": "Amm2", "property": "surface energy and band edges", "of": {"face": "(0 0 1)", "terminations": ["O, with 2 O at 0.39 Å beneath it as cut", "O, with Nb at 0.14 Å beneath it as cut"]}, "method": {"name": "r²SCAN on a slab", "program": "dft"}, "notes": ["The cut parts a slightly buckled plane of atoms, and a face that ends in the whole plane can have very different values.", "The cut breaks 10.0 Nb–O (2.07 to 2.16 Å) and 10.0 Sr–O (2.56 to 2.73 Å) bonds per nm², for the two new faces together.", "The slab's two sides differ, so its energy and stress are their means, and any pair of numbers is in the order of the terminations.", "The slab is bare and stoichiometric. A learned potential (PET-OMat) chose its cut.", "The remaining notes are on the crystal's structure and ground state.", "The gap in r²SCAN is typically 20 to 30% too narrow, by our tests."], "caution": "Some of these results are doubtful; see the notes after them.", "values": {"mean_surface_energy_J_per_m2": null, "ionisation_energy_eV": null, "electron_affinity_eV": null}, "structure": {"cell": {"a": 3.862, "b": 10.361, "c": 14.839}, "sites": [["Sr", "2a", 0, 0, -0.0005], ["Nb", "2b", 0.5, 0, 0.1914], ["Nb", "2b", 0.5, 0, 0.4051], ["Nb", "4e", 0.5, 0.1817, 0.8368], ["Nb", "4e", 0.5, 0.1868, 0.5837], ["O", "2a", 0, 0, 0.1747], ["O", "2a", 0, 0, 0.396], ["O", "2b", 0.5, 0, 0.5417], ["O", "2b", 0.5, 0, 0.8864], ["O", "4d", 0, 0.1716, 0.86], ["O", "4d", 0, 0.186, 0.5861], ["O", "4e", 0.5, 0.1242, 0.2879], ["O", "4e", 0.5, 0.1277, 0.0844], ["O", "4e", 0.5, 0.1483, 0.7145], ["O", "4e", 0.5, 0.1926, 0.4451]], "relaxed_in": "r²SCAN", "starting_structure": "a calculated one from the Materials Project", "slab": {"atoms": 69, "thickness_A": 22.3, "surface_cell": {"a": 3.86, "b": 10.36, "gamma": 90.0}}}, "ground_state": {"method": "r²SCAN", "program": "dft", "energy_above_hull_meV_per_atom": 19, "magnetic_order": "none"}, "notes_on_the_results": {"notes": ["As cut, the slab has an electric field inside, from a polar cut or from charge that passes between its sides, and it wasn't relaxed. Another termination of this face needn't have one. Such a field tilts a slab's levels, and makes its energy depend on its thickness. So its figures are unreliable, and none is given as a value."], "on_the_method": {"known_error": "None applies, since it gives no value."}}, "run_times": {"this_property": ["The learned potential PET-OMat, first guess at the structure, which DFT may not use (23 atoms): 14 s on 4 vCPUs (AMD EPYC).", "The learned potential PET-OMat, screening and relaxations of candidate slabs, 5 runs (at most 128 atoms): from 1.8 min (1 face) to 8.6 min (12 faces) on 16 vCPUs, summing to 21 min.", "r²SCAN single point, 24 runs: from 47 s (46 atoms, 12 k-points, cell with vacuum) to 2.2 h (138 atoms, 42 k-points, cell with vacuum) on 16 vCPUs, summing to 6.1 h.", "r²SCAN single point, 7 runs: from 11 s (23 atoms, 54 k-points) to 50 s (46 atoms, 4 k-points, cell with vacuum) on 4 vCPUs (AMD EPYC), summing to 2.8 min.", "r²SCAN relaxation in a fixed cell, 4 runs (cell with vacuum): from 2.9 min (46 atoms, 10 k-points, 6 steps) to 40 min (115 atoms, 5 k-points, 29 steps) on 16 vCPUs (AMD EPYC), summing to 57 min.", "r²SCAN single point with band energies, 2 runs (12 k-points, bands at 21 k-points, cell with vacuum): 3.8 min (69 atoms) and 15 min (115 atoms) on 16 vCPUs (AMD EPYC).", "r²SCAN single point with band energies, 2 runs (23 atoms, bands at 1 k-point): 20 s (32 k-points) and 27 s (54 k-points) on 4 vCPUs (AMD EPYC).", "HSE06 single point with band energies (23 atoms, 54 k-points, bands at 4 k-points): 98 s on 16 vCPUs (AMD EPYC).", "HSE06 single point (46 atoms, 4 k-points, cell with vacuum): 7.5 min on 16 vCPUs (AMD EPYC).", "Together these used 126 vCPU-hours.", "These runs were for 8 cuts of its faces together."]}}